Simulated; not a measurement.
{"formula": "ScMn2", "space_group": "Cmcm", "property": "relaxed structure and ground state", "method": {"name": "r²SCAN", "program": "dft", "in_general": "The crystal is relaxed with density functional theory in a plane-wave PAW code, using r²SCAN, a meta-GGA functional, with spin. DFT starts from a learned potential's guess (PET-MAD or PET-OMat) where that lies near the starting structure, and from the starting structure too where the guess goes far. A few collinear magnetic orders are tried wherever a moment survives, and the relaxation keeps the starting symmetry unless such an order lowers it. All this is at 0 K, for perfectly ordered crystals, without zero-point energy, spin–orbit coupling, a Hubbard U or long-range dispersion forces.", "caveats": ["In our tests r²SCAN made most magnetic metals' net moments too large, a few by over half. A weak moment can be several times too large, and even a large one may not be real."]}, "notes": ["In our tests r²SCAN made most magnetic metals' net moments too large, a few by over half. A weak moment can be several times too large, and even a large one may not be real."], "caution": "Some of these results are doubtful; see the notes after them.", "values": {"volume_Å3_per_atom": 16.73, "density_g_per_cm3": 5.12, "formation_energy_eV_per_atom": -0.131, "cohesive_energy_eV_per_atom": 3.63, "band_gap_eV": 0.0, "magnetic_order": "ferrimagnetic", "net_spin_moment_μB_per_formula_unit": 0.06, "largest_atomic_spin_moment_μB": 3.37}, "structure": {"cell": {"a": 5.269, "b": 8.969, "c": 8.498}, "sites": [["Sc", "8f", 0, 0.3296, 0.0634], ["Mn", "4a", 0, 0, 0], ["Mn", "4c", 0, 0.8122, 0.25], ["Mn", "8g", 0.2488, 0.5684, 0.25]], "relaxed_in": "r²SCAN", "starting_structure": "a calculated one from the Materials Project", "before_relaxation": {"space_group": "P6_3/mmc", "cell": {"a": 5.342, "c": 8.235}, "sites": [["Sc", "4f", "1/3", "2/3", 0.0659], ["Mn", "2a", 0, 0, 0], ["Mn", "6h", 0.829, 0.658, 0.25]]}}, "notes_on_the_results": {"notes": ["Relaxed ScMn₂: space group Cmcm, 12 atoms in the primitive cell, 16.73 Å³ per atom, 5.12 g/cm³", "The crystal began in space group P6_3/mmc with 12 atoms in the primitive cell, and lost some of that symmetry.", "Neighbours: Sc has 12 Mn at 2.95 to 3.12 Å and 4 Sc (1 at 3.17, 2 at 3.18 and 1 at 3.24 Å). Mn1 has 6 Mn (4 at 2.58 and 2 at 2.71 Å) and 6 Sc (2 at 3.01 and 4 at 3.09 Å) [icosahedron]. Mn2 has 6 Mn (2 at 2.55, 2 at 2.65 and 2 at 2.71 Å) and 6 Sc (2 at 2.95 and 4 at 3.08 Å) [icosahedron]. Mn3 has 6 Mn at 2.55 to 2.65 Å and 6 Sc (2 at 2.97, 2 at 3.11 and 2 at 3.12 Å) [icosahedron].", "DFT ends in this structure both from the starting structure and from a learned potential's guess.", "Formation energy: −0.131 eV per atom, from hcp Sc (space group P6_3/mmc, ferromagnetic in r²SCAN, unlike the real metal; the moments lower it by about 40 meV per atom) and antiferromagnetic δ-Mn (space group Im-3m, lower in r²SCAN than its usual form).", "Cohesive energy: 3.63 eV per atom, from free atoms. The elements' own are Sc 4.03, Mn 3.23. The calculated values leave out spin–orbit coupling, which lowers the cohesive energy of this crystal by 0.01 eV per atom, to 3.62. That estimate has only the changes in the elements' own cohesive energies.", "Magnetism: ferrimagnetic, with a net moment of 0.06 μB per formula unit (μ₀M = 0.013 T). Its opposed Mn moments are equal, as in an antiferromagnet, and it counts as ferrimagnetic only because no symmetry relates their sites. Spins are opposed in all of the Mn2–Mn3 pairs at 2.55 Å and in all of the Mn1–Mn3 pairs at 2.58 Å. The moments within atomic spheres, whose radii are about 0.4 of each atom's shortest bond and so grow with it, are Sc 0.04, Mn1 −3.34, Mn2 −3.37, Mn3 3.33 μB.", "This is the lowest state found from 25 collinear starts. On the structure relaxed from parallel spins, rougher runs with fewer k-points give the states these energies in meV per Mn, by the share of Mn–Mn pairs that are opposed: 8/9 at 2.59 Å, none at 2.74 Å and none at 4.40 Å, −36; this order (2/3 at 2.59 Å, 2/3 at 2.74 Å and 2/3 at 4.40 Å), −27; 2/3 at 2.59 Å, 2/3 at 2.74 Å and 1/3 at 4.40 Å, −13.9; 2/3 at 2.59 Å, 1/3 at 2.74 Å and 1/3 at 4.40 Å, −3.8; 2/3 at 2.59 Å, none at 2.74 Å and none at 4.40 Å, 0. With each relaxed and with the full k-points, this state lies 80 meV per Mn below the state that parallel spins led to. The order that is lowest in the list was relaxed too, and ended clearly higher. Some spins of a parallel start turned over by themselves, so there is no relaxed parallel state to compare with. The list leaves out further states, from +16.0 up.", "By our own fit to the orders' energies, the Mn–Mn pairs at 2.59 Å favour opposed spins, yet this order has 1/3 of them parallel. So a non-collinear order, which this search leaves out, is likely to be lower.", "This order ends lower than in the list, after a relaxation that strains the crystal by up to 3.5% and shifts atoms by up to 0.16 Å.", "Band gap (r²SCAN): none, so it is a metal. The density of states at the Fermi level, averaged over about 0.1 eV, is 0.76 per eV per atom. Its spin polarisation is 25%, in favour of the majority spin."]}, "run_times": {"this_calculation": ["r²SCAN single point, 6 runs (12 atoms, spin-polarised): from 20 s (240 k-points, light settings) to 3.2 min (75 k-points) on 4 vCPUs (AMD EPYC), summing to 5.0 min.", "r²SCAN relaxation, 18 runs (spin-polarised): from 9 s (12 atoms, 180 k-points, 3 steps) to 51 s (12 atoms, 245 k-points, 7 steps) on 16 vCPUs (AMD EPYC), summing to 9.5 min.", "r²SCAN single point, 15 runs (12 atoms, spin-polarised, light settings): from 10 s to 23 s (both of those: 245 k-points) on 4 vCPUs (AMD EPYC), summing to 3.9 min.", "r²SCAN single point, 53 runs (spin-polarised): from 6 s to 79 s (both of those: 12 atoms, 245 k-points, light settings) on 16 vCPUs, summing to 16 min.", "r²SCAN single point with band energies (12 atoms, 500 k-points, bands at 193 k-points, spin-polarised): 24 s on 16 vCPUs (AMD EPYC).", "Together these used 7.4 vCPU-hours."]}}